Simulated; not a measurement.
{"formula": "Co2CrTi3(PO4)6", "space_group": "R3", "property": "effective masses", "method": {"name": "r²SCAN+U without spin–orbit coupling or phonons, as the bare bands' conductivity masses, averaged over each edge's carriers at 300 K", "program": "The DFT code and BoltzTraP2 26.3.1"}, "notes": ["A carrier's mass is the harmonic mean over directions.", "The distance to the next band is the least at one k-point, among the states within 0.1 eV of the edge.", "The masses are averaged over magnetic domains.", "A density-of-states mass is that of one band with both spins which would hold as many carriers.", "The moments are held in their order, which a real crystal may have lost at 300 K. Another order, even of nearly the same energy, can halve or double a heavy mass.", "Values are capped at 50 mₑ. A heavier mass is only rough, and the interpolation's noise can make it far too light.", "These masses can depend strongly on the U, and with the same U two codes differed by a quarter in one of our tests. Real carriers in such a crystal may hop as small polarons, which are left out.", "Coordinates of k are in the reciprocal axes of the conventional cell.", "The remaining notes are on the crystal's structure and ground state.", "In our tests on oxides, the gap in r²SCAN with a U missed measured ones by 0.5 eV on average, and was about as often too wide as too narrow.", "r²SCAN+U can choose the wrong magnetic order, or give one to a crystal that really has none."], "caution": "Some of these results are doubtful; see the notes after them.", "values": {"electron_mass_mₑ": 33, "electron_masses_by_direction_mₑ": {"in the ab plane": "over 50", "along c": 18}, "electron_density_of_states_mass_mₑ": 8.3, "effective_density_of_conduction_states_at_300_K_per_cm3": 5.9e+20, "conduction_bottom_at": "zone-boundary point k = (0, 0, 1.5)", "distance_to_the_next_conduction_band_of_its_spin_eV": 0.14, "distance_to_the_conduction_bottom_of_the_other_spin_eV": 0.19, "hole_mass_mₑ": "over 50", "hole_masses_by_direction_mₑ": {"in the ab plane": "over 50", "along c": 46}, "hole_density_of_states_mass_mₑ": 12, "effective_density_of_valence_states_at_300_K_per_cm3": 1.1e+21, "valence_top_at": "zone-boundary point k = (0, 0, 1.5)", "distance_to_the_next_valence_band_of_its_spin_eV": 1.97, "distance_to_the_valence_top_of_the_other_spin_eV": 2.58}, "structure": {"cell": {"a": 8.566, "c": 20.526}, "sites": [["Co", "3a", 0, 0, -0.0006], ["Co", "3a", 0, 0, 0.4983], ["Cr", "3a", 0, 0, 0.6389], ["Ti", "3a", 0, 0, 0.1448], ["Ti", "3a", 0, 0, 0.3572], ["Ti", "3a", 0, 0, 0.8538], ["P", "9b", 0.0038, 0.2938, 0.7473], ["P", "9b", 0.0009, 0.703, 0.2504], ["O", "9b", 0.017, 0.1956, 0.8082], ["O", "9b", 0.004, 0.1975, 0.6862], ["O", "9b", 0.0032, 0.7994, 0.312], ["O", "9b", 0.0231, 0.1912, 0.4247], ["O", "9b", 0.0117, 0.8334, 0.9215], ["O", "9b", 0.1477, 0.6754, 0.8569], ["O", "9b", 0.1698, 0.4869, 0.7431], ["O", "9b", 0.1694, 0.6854, 0.24]], "relaxed_in": "r²SCAN+U (U = 2.3 eV on Co, 1 eV on Cr and 1.4 eV on Ti)", "starting_structure": "a calculated one from the Materials Project"}, "ground_state": {"method": "r²SCAN+U", "program": "dft", "energy_above_hull_meV_per_atom": 11, "magnetic_order": "ferromagnetic", "kind_of_order_is_decided_in_this_method": false}, "notes_on_the_results": {"notes": ["Electrons, whose edge lies at the zone-boundary point k = (0, 0, 1.5): 61 mₑ in the ab plane and 17.6 along c, with a harmonic mean of 33.4. Their density-of-states mass, that of one band with both spins which would hold as many carriers as all their valleys do, is 8.25 mₑ. At the edge's own wavevector, the next band of its spin lies 0.23 eV higher. Among the states within 0.1 eV of the edge, that vertical distance falls to about 0.14 eV. The other spin's edge lies about 0.19 eV higher.", "Holes, whose edge lies at the zone-boundary point k = (0, 0, 1.5): 180 mₑ in the ab plane and 45.7 along c, with a harmonic mean of 90. Their density-of-states mass, that of one band with both spins which would hold as many carriers as all their valleys do, is 12.2 mₑ. At the edge's own wavevector, the next band of its spin lies 2.00 eV lower. Among the states within 0.1 eV of the edge, that vertical distance falls to about 1.97 eV. The other spin's edge lies about 2.58 eV lower.", "The gap of these bands, 0.64 eV, is well under HSE06's, 1.46, but HSE06 can overstate the gaps of such compounds, so either may be the nearer.", "The remaining notes are on the crystal's structure and ground state.", "The lowest calculated mixture of competing phases rests on the fitted energy of Co, with which that metal's compounds are usually off by 0.1 eV for each of its atoms, and seldom by over 0.3. Alloys and other metal-rich compounds of Co are left out in r²SCAN+U, and one of them might lower the mixture.", "The magnetic order is undecided, since the lowest states are too close to rank with confidence."], "on_the_method": {"known_error": "We have no test on magnets or on bands as narrow as its electrons' and holes', whose masses depend strongly on the functional and the U, and whose real carriers often hop as small polarons."}}, "run_times": {"this_property": ["r²SCAN+U single point with band energies, 6 runs (36 atoms, 90 k-points, spin-polarised): from 2.1 min (bands at 71 k-points) to 4.2 min (bands at 160 k-points) on 16 vCPUs (AMD EPYC), summing to 19 min.", "BoltzTraP2, band interpolation and Boltzmann transport (36 atoms, 14 bands, 110 irreducible k-points): 4 s on 4 vCPUs (AMD EPYC).", "Together these used 5.2 vCPU-hours."]}}